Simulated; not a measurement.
{"material": "Pm-3m LaPd₃(100) on Fm-3m GdSb(100)", "family": "joints between two conductors", "design": {"substrate": "GdSb", "film": "LaPd3", "fit": 1}, "method": "One abrupt interface between two stoichiometric slabs in vacuum, at 0 K, with the film strained to the substrate. Indices are on the axes of each space group's standard setting. Each crystal was relaxed beforehand in r²SCAN+rVV10 in VASP. The learned potential PET-MAD ranked its faces and endings, and with D3 chose the arrangement, and but for magnetic metals and some other magnets set the film's thinning and inner displacements and each slab's far face, which DFT holds as they are. r²SCAN+rVV10 in our DFT code (PAW, 480 eV, dipole correction) relaxed up to 6 Å on each side of the interface, and the same atoms of each slab alone, for up to three pairs of endings. The values are those of the pair with the highest work of separation less the cost of its two cuts, which is the potential's less what the bare slabs gain in DFT.", "check_against_measurements": {"summary": "The works were compared with published values for 30 pairs. The 6 pairs of solid elements, whose values rest on estimated surface energies, were 0.27 J/m² off (root mean square), but the 24 of a metal on a carbide, nitride or boride, mostly measured as liquid drops and then raised by 28% (the median by which the solid metals' calculated surface energies exceed their liquids' measured surface tensions), were 1.3 J/m² too high on average, and their differences hardly beat predicting none (1.15 against 1.26 J/m²). The work functions of 41 faces, nearly all of elements, were 0.31 eV off, and 0.11 eV too low on average. Works between other compounds, and the distance, are unchecked. About a fifth of the library was added after this comparison: most of its magnets, ordered alloys and semimetals, every crystal of over 24 atoms, and those with Pr, Nd or a noble gas.", "properties": {"work of separation": {"bar": "missed, with an error in a change of 1.18 J/m², against a bar of 0.45 and 1.44 for predicting no change", "least_change_taken_as_resolved": "1.45 J/m²"}, "contact potential": {"bar": "missed, with an error in a change of 0.41 eV, against a bar of 0.30 and 0.82 for predicting no change", "least_change_taken_as_resolved": "0.45 eV"}}}, "known_limit": "Where our DFT code holds a lanthanide's 4f shell in the core, it uses pslibrary's PAW files with an added f projector. That projector was set by agreement with VASP, so a repeat in VASP isn't wholly independent.", "warnings": ["The 4f electrons of Gd are held in the core, as for a trivalent atom, by pslibrary's PAW files with an added f projector that was set by agreement with VASP.", "Nothing tests how far the two crystals would react in time, or whether this interface could be grown. Other faces, endings or oxygen contents can give very different values."], "caution": "Some of these results are doubtful; see the notes after them.", "substrate": {"formula": "GdSb", "space_group": "Fm-3m", "lattice_lengths_A": [6.228, 6.228, 6.228], "face": "(100)", "cells_in_the_ending": 1, "outer_planes_before_relaxing": "GdSb, GdSb at 3.1 Å", "on_the_relaxed_bare_face": "each element's outermost atom lies at a depth of 0.0 Å for Sb and 0.2 Å for Gd", "bare_work_function_eV": 4.09}, "film": {"formula": "LaPd3", "space_group": "Pm-3m", "lattice_lengths_A": [4.184, 4.184, 4.184], "face": "(100)", "cells_in_the_ending": 1, "outer_planes_before_relaxing": "Pd₂, LaPd at 2.1 Å", "on_the_relaxed_bare_face": "each element's outermost atom lies at a depth of 0.0 Å for Pd and 1.8 Å for La", "note": "The lattice lengths are the unstrained crystal's, and the bare levels the strained film's.", "bare_work_function_eV": 4.75}, "fit": "9 cells of LaPd₃(100) on 8 of GdSb(100), with [001] along [001], in 155.2 Å² and 172 atoms; the film is strained by −0.8% and −0.8% in the plane and +0.8% along its normal", "values": {"work_of_separation_J_per_m2": 2.23, "shortest_distance_across_A": 2.58, "contact_potential_eV": 0.66}, "standard_errors": {}, "definitions": {"work_of_separation_J_per_m2": "The energy to part the interface into two relaxed slabs, with the film still strained.", "shortest_distance_across_A": "The shortest distance between an atom of the substrate and one of the film.", "contact_potential_eV": "The film's work function less the substrate's, on the bare faces that join."}, "search": ["the learned potential PET-MAD, with D3's dispersion, relaxed 32 placings of 2 pairs of endings, and has a work of separation of 2.28 J/m² for this one", "GdSb ends, before relaxing and in one cell of its face, in GdSb, GdSb at 3.1 Å", "LaPd₃ ends, before relaxing and in one cell of its face, in Pd₂, LaPd at 2.1 Å", "the potential has no spin, and was given Y in place of Gd"], "other_endings": ["in the same DFT with LaPd₃ ending in LaPd, Pd₂ at 2.1 Å, which ranks 0.92 J/m² behind: contact potential −1.04 eV and work of separation 1.33 J/m², with a bare work function of 3.05 eV for LaPd₃ and Pd–Sb nearest across (its joined cell's furthest atom, of Sb, moved 0.44 Å)"], "bonding": "shortest distance across 2.58 Å (Pd–Sb, the film's atom first); contacts within 1.17 times their covalent radii and 0.7 Å of both atoms' shortest: Pd–Sb 12.9 per nm² at 2.58–3.01 Å, Pd–Gd 12.9 per nm² at 2.71–3.18 Å", "structure": {"cell_A": [[8.808, 8.808, 0.0], [-8.808, 8.808, 0.0], [0.0, 0.0, 35.84]], "symbols": "Gd Sb Gd Sb Gd Sb Gd Sb Gd Sb Gd Sb Gd Sb Gd Sb Gd Sb Gd Sb Gd Sb Gd Sb Gd Sb Gd Sb Gd Sb Gd Sb Gd Sb Gd Sb Gd Sb Gd Sb Gd Sb Gd Sb Gd Sb Gd Sb Gd Sb Gd Sb Gd Sb Gd Sb Gd Sb Gd Sb Gd Sb Gd Sb La Pd Pd Pd La Pd Pd Pd La Pd Pd Pd La Pd Pd Pd La Pd Pd Pd La Pd Pd Pd La Pd Pd Pd La Pd Pd Pd La Pd Pd Pd La Pd Pd Pd La Pd Pd Pd La Pd Pd Pd La Pd Pd Pd La Pd Pd Pd La Pd Pd Pd La Pd Pd Pd La Pd Pd Pd La Pd Pd Pd La Pd Pd Pd La Pd Pd Pd La Pd Pd Pd La Pd Pd Pd La Pd Pd Pd La Pd Pd Pd La Pd Pd Pd La Pd Pd Pd La Pd Pd Pd", "substrate_atoms": 64, "positions_from_the_learned_potential_A": [[-2.21, 6.61, 7.0], [-4.41, 4.41, 6.75], [-4.4, 4.41, 9.91], [-2.2, 6.61, 9.98], [-2.19, 6.62, 13.02], [-4.4, 4.42, 13.0], [-4.37, 4.57, 16.08], [-2.08, 6.68, 16.03], [-2.21, 11.02, 7.0], [-4.41, 8.82, 6.75], [-4.4, 8.81, 9.91], [-2.2, 11.02, 9.98], [-2.22, 11.01, 13.12], [-4.4, 8.82, 13.05], [-4.44, 8.74, 16.17], [-2.23, 11.01, 16.38], [2.2, 2.21, 7.0], [-0.0, 0.01, 6.75], [0.0, 0.01, 9.91], [2.2, 2.21, 9.98], [-6.59, 11.01, 13.11], [-0.01, 0.02, 12.96], [8.76, 8.82, 16.0], [2.17, 2.2, 16.26], [2.2, 6.61, 7.0], [-0.0, 4.41, 6.75], [0.0, 4.41, 9.91], [2.2, 6.61, 9.98], [2.2, 6.59, 13.04], [-0.0, 4.39, 12.96], [-0.04, 4.38, 15.99], [2.08, 6.59, 16.07], [2.2, 11.02, 7.0], [-0.0, 8.82, 6.75], [0.0, 8.81, 9.91], [2.2, 11.02, 9.98], [2.26, 11.01, 13.12], [0.01, 8.84, 12.92], [0.05, 8.88, 15.92], [2.27, 11.01, 16.4], [-6.61, 6.61, 7.0], [-0.0, 13.22, 6.75], [0.0, 13.22, 9.91], [-6.61, 6.61, 9.98], [-6.61, 6.62, 13.04], [0.01, 13.18, 12.93], [0.05, 13.13, 15.92], [2.08, 15.42, 16.07], [6.6, 6.61, 7.0], [4.4, 4.41, 6.75], [4.41, 4.41, 9.91], [6.61, 6.61, 9.98], [-2.2, 15.4, 13.02], [-4.4, 13.21, 13.04], [4.36, 4.46, 16.16], [-2.09, 15.33, 16.02], [-2.21, 2.21, 7.0], [4.4, 8.82, 6.75], [4.41, 8.81, 9.91], [-2.2, 2.21, 9.98], [6.58, 11.01, 13.08], [4.4, 8.8, 12.99], [4.44, 8.65, 16.08], [6.55, 11.01, 16.17], [-1.29, 11.02, 29.09], [1.65, 11.02, 28.69], [0.18, 12.48, 26.86], [0.18, 9.55, 26.86], [-1.3, 11.01, 24.71], [1.64, 11.02, 24.73], [0.13, 12.47, 22.61], [0.13, 9.56, 22.61], [-1.44, 11.01, 20.24], [1.66, 11.02, 20.73], [0.48, 12.4, 18.54], [0.48, 9.63, 18.53], [1.64, 13.95, 29.09], [-4.22, 5.15, 28.69], [-5.7, 6.61, 26.86], [3.11, 12.49, 26.86], [1.64, 13.95, 24.71], [-4.23, 5.14, 24.73], [-5.67, 6.64, 22.62], [3.11, 12.5, 22.67], [1.65, 13.99, 20.55], [-4.24, 5.14, 20.61], [-5.76, 6.57, 18.48], [3.24, 12.5, 18.49], [-4.23, 8.08, 29.09], [-1.29, 8.08, 28.69], [-2.76, 9.55, 26.86], [-2.76, 6.61, 26.86], [-4.23, 8.08, 24.71], [-1.3, 8.08, 24.73], [-2.76, 9.57, 22.56], [-2.76, 6.65, 22.6], [-4.17, 8.11, 20.38], [-1.24, 8.1, 20.55], [-2.08, 8.83, 17.99], [-3.03, 6.28, 18.4], [1.64, 8.08, 29.09], [4.58, 8.08, 28.69], [3.11, 9.55, 26.86], [3.11, 6.61, 26.86], [1.64, 8.08, 24.71], [4.58, 8.08, 24.73], [3.11, 9.53, 22.67], [3.14, 6.59, 22.62], [1.65, 8.05, 20.55], [4.57, 8.08, 20.61], [3.25, 9.53, 18.49], [3.05, 6.67, 18.49], [4.58, 11.02, 29.09], [-1.29, 2.21, 28.69], [-2.76, 3.68, 26.86], [6.05, 9.55, 26.86], [4.57, 11.01, 24.71], [-1.3, 2.21, 24.73], [-2.76, 3.71, 22.65], [6.05, 9.52, 22.65], [4.6, 11.01, 20.57], [-1.32, 2.21, 20.68], [-2.74, 3.59, 18.42], [6.08, 9.62, 18.42], [-1.29, 5.15, 29.09], [1.65, 5.15, 28.69], [0.18, 6.61, 26.86], [0.18, 3.68, 26.86], [-1.3, 5.14, 24.71], [1.64, 5.14, 24.73], [0.17, 6.62, 22.64], [0.16, 3.71, 22.66], [-1.3, 5.2, 20.49], [1.64, 5.15, 20.58], [0.06, 6.7, 18.13], [0.08, 3.61, 18.58], [4.58, 5.15, 29.09], [-1.29, 13.95, 28.69], [6.05, 6.61, 26.86], [-2.76, 12.49, 26.86], [4.57, 5.14, 24.71], [-1.3, 13.95, 24.73], [6.05, 6.57, 22.6], [-2.76, 12.47, 22.56], [4.63, 5.11, 20.37], [-1.24, 13.93, 20.55], [5.78, 6.94, 18.4], [-2.09, 13.19, 17.99], [7.52, 8.08, 29.09], [-7.16, 8.08, 28.69], [0.18, 0.74, 26.86], [0.18, 15.42, 26.86], [7.51, 8.08, 24.71], [-7.17, 8.08, 24.73], [0.16, 0.71, 22.65], [0.17, 15.42, 22.64], [7.51, 8.02, 20.48], [-7.16, 8.09, 20.58], [0.11, 0.82, 18.57], [0.06, 15.32, 18.13], [1.64, 2.21, 29.09], [-4.22, 11.02, 28.69], [3.11, 3.68, 26.86], [-5.7, 9.55, 26.86], [1.64, 2.21, 24.71], [-4.23, 11.02, 24.73], [3.13, 3.7, 22.63], [-5.68, 9.53, 22.63], [1.61, 2.21, 20.64], [-4.32, 11.02, 20.58], [2.83, 3.73, 18.44], [-5.94, 9.51, 18.45]], "relaxed_positions_A": [[-2.21, 6.61, 7.0], [-4.41, 4.41, 6.75], [-4.4, 4.41, 9.91], [-2.2, 6.61, 9.98], [-2.21, 6.63, 13.03], [-4.4, 4.42, 13.02], [-4.38, 4.52, 16.12], [-2.11, 6.67, 16.08], [-2.21, 11.02, 7.0], [-4.41, 8.82, 6.75], [-4.4, 8.81, 9.91], [-2.2, 11.02, 9.98], [-2.23, 11.01, 13.12], [-4.41, 8.82, 13.07], [-4.47, 8.76, 16.22], [-2.26, 11.01, 16.49], [2.2, 2.21, 7.0], [-0.0, 0.01, 6.75], [0.0, 0.01, 9.91], [2.2, 2.21, 9.98], [-6.6, 11.01, 13.1], [-0.0, 0.01, 12.99], [8.78, 8.82, 16.05], [2.17, 2.21, 16.28], [2.2, 6.61, 7.0], [-0.0, 4.41, 6.75], [0.0, 4.41, 9.91], [2.2, 6.61, 9.98], [2.2, 6.61, 13.05], [-0.0, 4.4, 12.99], [-0.02, 4.4, 16.04], [2.09, 6.63, 16.11], [2.2, 11.02, 7.0], [-0.0, 8.82, 6.75], [0.0, 8.81, 9.91], [2.2, 11.02, 9.98], [2.23, 11.02, 13.11], [0.0, 8.84, 12.96], [0.0, 8.88, 15.96], [2.22, 11.02, 16.52], [-6.61, 6.61, 7.0], [-0.0, 13.22, 6.75], [0.0, 13.22, 9.91], [-6.61, 6.61, 9.98], [-6.61, 6.62, 13.05], [0.0, 13.19, 12.96], [-0.0, 13.15, 15.96], [2.08, 15.39, 16.11], [6.6, 6.61, 7.0], [4.4, 4.41, 6.75], [4.41, 4.41, 9.91], [6.61, 6.61, 9.98], [-2.21, 15.4, 13.03], [-4.41, 13.21, 13.07], [4.34, 4.46, 16.22], [-2.11, 15.36, 16.08], [-2.21, 2.21, 7.0], [4.4, 8.82, 6.75], [4.41, 8.81, 9.91], [-2.2, 2.21, 9.98], [6.6, 11.02, 13.09], [4.41, 8.81, 13.02], [4.43, 8.7, 16.12], [6.58, 11.01, 16.22], [-1.28, 11.02, 29.14], [1.66, 11.02, 28.75], [0.18, 12.49, 26.91], [0.18, 9.55, 26.91], [-1.29, 11.02, 24.77], [1.65, 11.02, 24.78], [0.13, 12.47, 22.66], [0.13, 9.56, 22.67], [-1.43, 11.02, 20.25], [1.64, 11.02, 20.77], [0.5, 12.41, 18.56], [0.5, 9.63, 18.56], [1.65, 13.96, 29.14], [-4.22, 5.15, 28.75], [-5.69, 6.61, 26.91], [3.12, 12.49, 26.91], [1.65, 13.95, 24.77], [-4.22, 5.15, 24.78], [-5.67, 6.65, 22.68], [3.12, 12.5, 22.72], [1.66, 14.0, 20.6], [-4.23, 5.16, 20.68], [-5.8, 6.62, 18.54], [3.26, 12.53, 18.56], [-4.22, 8.09, 29.14], [-1.28, 8.08, 28.75], [-2.75, 9.55, 26.91], [-2.75, 6.62, 26.91], [-4.23, 8.08, 24.77], [-1.29, 8.08, 24.78], [-2.76, 9.57, 22.62], [-2.75, 6.66, 22.67], [-4.15, 8.12, 20.43], [-1.24, 8.11, 20.63], [-2.08, 8.8, 18.07], [-3.09, 6.27, 18.43], [1.65, 8.09, 29.14], [4.59, 8.08, 28.75], [3.12, 9.55, 26.91], [3.12, 6.62, 26.91], [1.65, 8.08, 24.77], [4.58, 8.08, 24.78], [3.12, 9.54, 22.72], [3.14, 6.58, 22.68], [1.66, 8.04, 20.6], [4.58, 8.07, 20.67], [3.26, 9.51, 18.57], [3.02, 6.62, 18.54], [4.59, 11.02, 29.14], [-1.28, 2.21, 28.75], [-2.75, 3.68, 26.91], [6.06, 9.55, 26.91], [4.58, 11.02, 24.77], [-1.29, 2.21, 24.78], [-2.75, 3.71, 22.71], [6.06, 9.52, 22.71], [4.61, 11.02, 20.61], [-1.3, 2.21, 20.73], [-2.72, 3.6, 18.48], [6.09, 9.63, 18.48], [-1.28, 5.15, 29.14], [1.66, 5.15, 28.75], [0.18, 6.61, 26.91], [0.18, 3.68, 26.91], [-1.29, 5.15, 24.77], [1.65, 5.15, 24.78], [0.18, 6.61, 22.69], [0.17, 3.71, 22.71], [-1.3, 5.22, 20.51], [1.66, 5.14, 20.64], [0.05, 6.7, 18.15], [0.11, 3.61, 18.64], [4.59, 5.15, 29.14], [-1.28, 13.96, 28.75], [6.06, 6.61, 26.91], [-2.75, 12.49, 26.91], [4.58, 5.15, 24.77], [-1.29, 13.96, 24.78], [6.06, 6.57, 22.66], [-2.76, 12.47, 22.62], [4.65, 5.11, 20.43], [-1.24, 13.93, 20.63], [5.73, 6.96, 18.44], [-2.09, 13.22, 18.06], [7.52, 8.09, 29.14], [-7.15, 8.08, 28.75], [0.18, 0.74, 26.91], [0.18, 15.43, 26.91], [7.52, 8.08, 24.77], [-7.16, 8.08, 24.78], [0.17, 0.71, 22.71], [0.18, 15.42, 22.69], [7.51, 8.01, 20.51], [-7.15, 8.1, 20.64], [0.12, 0.81, 18.63], [0.04, 15.33, 18.14], [1.65, 2.21, 29.14], [-4.22, 11.02, 28.75], [3.12, 3.68, 26.91], [-5.69, 9.55, 26.91], [1.65, 2.21, 24.77], [-4.22, 11.02, 24.78], [3.14, 3.7, 22.69], [-5.67, 9.53, 22.69], [1.62, 2.21, 20.69], [-4.31, 11.02, 20.62], [2.86, 3.68, 18.5], [-5.93, 9.56, 18.51]], "largest_force_eV_per_A": 0.022}, "notes_on_the_results": {"warnings": ["GdSb has few states at its Fermi level, which its faces, strain or doping can therefore move, and it's calculated without spin–orbit coupling.", "Alone, the slab of LaPd₃ has rearranged, moving an atom of Pd by 2.5 Å. Its bare levels are that slab's, and the work is measured against it."]}, "run_times": ["structure search with the learned potential PET-MAD and D3 (172 atoms): 309 s on 16 vCPUs (AMD EPYC).", "r²SCAN+rVV10 relaxation of a slab in our DFT code, 3 runs (64 to 172 atoms): 345 to 9,008 s each on 16 vCPUs (AMD EPYC, Intel Xeon).", "r²SCAN+rVV10 single point of a slab in our DFT code, 2 runs (172 atoms): 1,577 to 2,641 s each on 60 vCPUs (AMD EPYC).", "r²SCAN+rVV10 single point of a slab in our DFT code (64 atoms): 509 s on 16 vCPUs (Intel Xeon).", "r²SCAN+rVV10 relaxation of a slab in our DFT code, 2 runs (108 atoms): 187 to 313 s each on 16 vCPUs (AMD EPYC, Intel Xeon).", "r²SCAN+rVV10 single point of a slab in our DFT code, 2 runs (108 atoms): 425 to 819 s each on 16 vCPUs (Intel Xeon)."]}